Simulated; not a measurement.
{"formula": "RbIn4I5", "space_group": "I4/m", "property": "refractive index and optical absorption", "method": {"name": "r²SCAN+rVV10 by independent particles, moved to HSE06's gap, without excitons, local fields, phonons or spin–orbit coupling", "program": "dft", "known_error": "In our tests on 54 crystals with direct gaps over 1.2 eV, it missed the refractive index measured below the gap by 3% on average, while Abbe numbers were about a quarter too high, and absorption near the edge was often only half the measured."}, "notes": ["The onsets share the error of HSE06's gap. In our tests on 31 oxides and halides of Zn, Cd, Ga, In, Ge, Sn or Sb, HSE06's gap was nearly always narrower than the measured one, by 0.55 eV on average.", "Coordinates of k are in the reciprocal axes of the conventional cell.", "The remaining notes are on the crystal's structure and ground state.", "The gap of a halide in r²SCAN+rVV10 is typically 25 to 35% too narrow, by our tests."], "caution": "Some of these results are doubtful; see the notes after them.", "structure": {"cell": {"a": 11.031, "c": 6.969}, "sites": [["Rb", "2a", 0, 0, 0], ["In", "8h", 0.2005, 0.3962, 0], ["I", "2b", 0, 0, 0.5], ["I", "8h", 0.0994, 0.6897, 0]], "relaxed_in": "r²SCAN+rVV10", "starting_structure": "a calculated one from the Alexandria database"}, "values": {"refractive_index_at_long_wavelengths": 2.45, "electronic_permittivity": 5.98, "refractive_index_at_589_nm": 2.82, "refractive_index_at_589_nm_by_polarisation": {"across c": 2.77, "along c": 2.93}, "birefringence_at_long_wavelengths": 0.043, "birefringence_at_589_nm": 0.164, "abbe_number": null, "onset_of_direct_absorption_at_1_per_μm_eV": 2.18, "onset_above_band_gap_eV": 0.02, "onset_of_direct_absorption_at_10_per_μm_eV": 2.86, "direct_absorption_at_589_nm_per_μm": 0, "efficiency_of_an_ideal_solar_cell_0.5_μm_thick_by_direct_absorption_percent": 18.6}, "ground_state": {"method": "r²SCAN+rVV10", "program": "dft", "energy_above_hull_meV_per_atom": 57, "magnetic_order": "none"}, "notes_on_the_results": {"notes": ["Every transition is moved up by 0.35 eV, which makes the least direct gap 2.16 eV, as in HSE06. That is also its band gap.", "The transition across r²SCAN+rVV10's least direct gap, at the zone-boundary point k = (0.5, 0, 0.5), is allowed: its Kane energy 2|p|²/m is 1.09 eV, as a mean over polarisations (0.65 across c and 2.0 along c).", "The polarisations' onsets lie close together: their spread, from where one reaches 1 per μm to where all do, is 0.04 eV.", "Up to 9 eV, the mean ε₂, smoothed by 0.1 eV, has peaks of 9.1 at 3.9 eV and 9.4 at 4.8 eV.", "The mean index rises by 0.3061 from 656 to 486 nm, for an Abbe number of 6.0, which doesn't count, since the crystal absorbs at or near those wavelengths.", "Sunlight (AM1.5G) offers 11.4 mA/cm² above the band gap of 2.16 eV, of which a film 500 nm thick on a mirror, with no reflection at its front, absorbs 10.9. With only the radiative loss of a perfect absorber with that gap, a film's efficiency would be 18.6%.", "Spin–orbit coupling, which is left out, narrows the least direct gap by 0.07 eV, and may move the onsets by as much. The absorption at 589 nm could then be much stronger."]}, "run_times": {"this_property": ["HSE06 single point with band energies (10 atoms, 24 k-points, bands at 1 k-point): 67 s on 16 vCPUs (Intel Xeon).", "r²SCAN+rVV10 single point with independent-particle optics (10 atoms, 45 k-points, 144 bands, k·p interpolation between the k-points): 1.9 min on 4 vCPUs (Intel Xeon).", "r²SCAN+rVV10 single point with independent-particle optics (10 atoms, 45 k-points, 1 k-point for the optics, 23 empty bands): 44 s on 4 vCPUs (Intel Xeon).", "Together these used 28 vCPU-minutes."]}}